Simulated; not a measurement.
{"material": "amorphous Zn₃₆Ga₃₃W₁₇In₁₄ oxide", "nominal_atomic_percent": {"Ga": 12.82, "In": 5.44, "O": 61.17, "W": 6.6, "Zn": 13.98}, "how_its_cells_were_made": "The learned potential PET-MAD-S 1.6 cooled 6 melts of about 100 atoms (starting temperature 2800 to 3600 K) at 62 to 79 K/ps, with its pressure corrected to DFT's, to 45% of their starting temperature, and then to 300 K in a few ps. VASP, in r²SCAN+rVV10 without spin, then relaxed each glass's atoms and volume at 0 K. Springs kept the hot anions from pairing. So fast a quench leaves more disorder than a real glass has, and the composition may really crystallise or unmix.", "cell": "Number 5 of 6. One cell's values scatter about the glass's.", "atoms_in_the_cell": {"Ga": 14, "In": 6, "O": 62, "W": 6, "Zn": 14}, "structure": {"method": "A learned potential's quench, last relaxed in r²SCAN+rVV10 by our DFT code.", "cubic_cell_side_angstrom": 10.967, "positions_angstrom": {"Ga": [[4.18, 4.49, 9.56], [6.64, 1.11, 8.29], [1.3, 8.99, 1.12], [9.55, 10.83, 7.0], [2.0, 4.5, 7.16], [1.44, 2.65, 2.04], [4.46, 9.16, 0.35], [7.7, 8.48, 1.19], [7.48, 5.89, 3.05], [1.58, 3.8, 10.27], [5.45, 9.09, 8.37], [10.48, 7.53, 10.46], [6.31, 0.53, 5.31], [3.2, 7.76, 6.35]], "In": [[0.67, 0.66, 10.18], [0.78, 9.16, 8.18], [7.77, 5.36, 10.93], [9.84, 0.24, 2.3], [8.74, 8.84, 4.47], [6.98, 2.7, 2.44]], "O": [[7.69, 0.91, 6.63], [5.24, 10.9, 8.43], [0.42, 10.28, 6.47], [7.81, 0.77, 9.62], [1.97, 0.31, 8.59], [10.2, 10.44, 4.26], [6.58, 1.08, 3.59], [3.19, 2.91, 9.89], [7.24, 6.75, 1.4], [8.51, 2.67, 4.32], [6.67, 9.71, 4.73], [4.25, 10.88, 2.63], [1.24, 4.23, 1.11], [10.78, 5.1, 3.49], [1.82, 0.71, 4.73], [8.37, 9.57, 2.52], [3.95, 10.96, 10.94], [7.72, 3.76, 6.86], [4.5, 8.29, 9.71], [9.69, 6.48, 6.51], [2.05, 1.36, 0.83], [3.11, 2.38, 2.81], [10.18, 1.64, 6.79], [10.92, 2.58, 10.25], [5.34, 2.17, 1.16], [7.97, 6.16, 8.83], [2.48, 9.07, 5.28], [6.17, 4.48, 3.27], [2.11, 7.61, 7.75], [5.61, 2.62, 8.35], [8.38, 3.7, 9.73], [1.29, 5.65, 5.85], [1.4, 9.71, 2.86], [0.16, 7.86, 4.65], [8.91, 9.15, 6.53], [5.92, 6.79, 3.86], [3.08, 8.31, 1.17], [3.76, 4.79, 7.75], [4.28, 3.92, 4.97], [5.86, 4.94, 10.03], [2.32, 2.78, 6.5], [7.3, 8.8, 8.57], [10.96, 2.02, 2.87], [0.57, 7.26, 1.28], [10.18, 10.62, 8.78], [6.11, 9.41, 1.09], [4.82, 8.45, 6.8], [8.37, 4.44, 1.96], [10.2, 4.12, 5.81], [10.09, 7.82, 8.6], [3.75, 6.52, 5.13], [0.89, 4.53, 8.65], [8.82, 6.76, 4.0], [4.76, 1.31, 5.84], [1.18, 8.51, 10.15], [7.22, 7.06, 6.4], [8.97, 8.56, 10.89], [8.54, 1.63, 1.47], [2.85, 5.58, 10.4], [0.03, 10.39, 0.75], [9.93, 5.75, 10.76], [3.5, 5.42, 2.58]], "W": [[1.14, 10.06, 4.59], [8.38, 7.47, 7.68], [10.71, 6.18, 5.05], [3.89, 1.16, 1.47], [9.0, 2.88, 6.02], [4.57, 5.39, 3.97]], "Zn": [[10.73, 5.53, 1.59], [2.52, 6.36, 1.21], [9.75, 3.45, 2.91], [8.84, 2.07, 10.61], [5.92, 8.04, 5.31], [3.74, 1.04, 9.15], [6.35, 10.33, 2.79], [10.1, 4.34, 9.27], [1.29, 1.24, 6.96], [8.56, 10.0, 9.72], [4.46, 3.05, 6.84], [3.34, 2.01, 4.72], [2.8, 7.31, 9.52], [6.84, 4.14, 8.54]]}}, "density": {"method": "The volume that VASP's r²SCAN+rVV10 gave after the learned potential's quench.", "known_error": "It was 4% from the measured density (root mean square) in 45 oxide glasses and dense films.", "g_per_cm3": 5.89}, "thermal_conductivity": {"method": "Calculated by the harmonic theory of Allen and Feldman, in r²SCAN+rVV10 without spin, by our plane-wave PAW DFT code. That relaxed the cell's atoms again at its volume, to 0.003 eV/Å, and found its force constants by perturbation theory, at 500 eV and Γ. They were interpolated to 4×4×4 wavevectors, with the long-ranged forces of the Born charges. A mode's diffusivity sums its couplings to the others by the heat flux, and we gave that sum's delta function a Gaussian's standard deviation of 0.98 meV, which is four spacings of the lower half of the modes. The modes have Bose–Einstein statistics, and the structure is frozen at every temperature. Anharmonicity, the long free paths of sound waves, any electrons' heat and a film's interfaces are left out.", "known_error": "It usually reads low, and it failed its check on films. For about 55 bulk oxide glasses at room temperature, it gave a median 0.8 of the measured value, and 0.65 to 1.1 for eight in ten. About a quarter of those were measured as diffusivities, which we multiplied by our own heat capacities. For 19 oxide and nitride films the median was 0.8 too, but that range was 0.5 to 1.6, and it predicted the changes between one laboratory's films no better than assuming none. In–Zn and In–Ga–Zn oxides read 0.45 to 0.75, and no oxide of Hf or Zr could be checked. Other temperatures are nearly unchecked, and the cold values can be much lower still, as Si₃N₄'s was at 100 K.", "at_300_k_w_per_m_k": 0.736, "along_x_y_and_z_at_300_k_w_per_m_k": [0.688, 0.743, 0.778], "by_temperature_w_per_m_k": {"100 K": 0.44, "150 K": 0.565, "200 K": 0.645, "250 K": 0.699, "300 K": 0.736, "400 K": 0.783, "500 K": 0.809, "600 K": 0.825}}, "dielectric_response": {"method": "Perturbation theory in r²SCAN+rVV10 by our DFT code, on a shifted 2×2×2 mesh, with the ions' part from the harmonic modes at Γ. One soft mode can dominate that part in a cell.", "known_error": "These weren't themselves checked against measurements. In 356 oxide cells both constants were a median 2% above those of a method in VASP, whose static constant erred by about 25% against measured oxides. That one was 1.6 to 1.8 times too high for five of nine films with much La or Zr, and only 0.4 to 0.6 of the four highest measured constants, those of Nb₂O₅, SrTa₂O₆, LaLuO₃ and a bismuth borate.", "electronic_dielectric_constant": 3.89, "static_dielectric_constant": 12.5, "mean_born_charges_e": {"Ga": 3.0, "In": 3.34, "O": -2.04, "W": 5.55, "Zn": 2.23}}, "run_times": ["r²SCAN+rVV10 relaxation, perturbation theory with a field and Allen–Feldman sums in our DFT code (102 atoms): 657 s on 16 vCPUs (AMD EPYC)."]}